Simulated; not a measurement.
{"formula": "Sr2Ca4La", "space_group": "P3m1", "property": "altermagnetism and spin splitting", "method": {"name": "r²SCAN", "program": "dft", "known_error": "Its classing of a given order agreed with a second analysis for all 137 antiferromagnets in our tests, so it is as sure as the calculated order and structure."}, "notes": ["The remaining notes are on the crystal's structure and ground state.", "r²SCAN can give a metal moments that are too large, or that the real one lacks, and can choose the wrong order."], "values": {"is_altermagnet": false, "largest_spin_moment_within_a_sphere_μB": 0.27}, "structure": {"cell": {"a": 4.026, "c": 23.008}, "sites": [["Sr", "1a", 0, 0, 0], ["Sr", "1a", 0, 0, 0.294], ["Ca", "1b", "1/3", "2/3", 0.146], ["Ca", "1b", "1/3", "2/3", 0.4397], ["Ca", "1c", "2/3", "1/3", 0.5796], ["Ca", "1c", "2/3", "1/3", 0.8509], ["La", "1a", 0, 0, 0.7147]], "relaxed_in": "r²SCAN", "starting_structure": "a calculated one from the Alexandria database"}, "ground_state": {"method": "r²SCAN", "program": "dft", "energy_above_hull_meV_per_atom": 26, "magnetic_order": "antiferromagnetic"}, "notes_on_the_results": {"notes": ["In the calculated order, spins are parallel out to 22.42 Å, and opposed in all of the La–La pairs at 23.01 Å and in all at 23.36 Å. The real crystal's pattern can be another.", "It isn't an altermagnet, since a translation takes one spin's atoms to the other's, which makes the two spins' bands the same at every k-point. None of the orders that were searched is one."]}}